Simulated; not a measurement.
{"material": "Ir(111) on Sr-ended SrHfO₃(101) (orthorhombic perovskite structure)", "family": "metal films on oxides and halides", "design": {"metal": "Ir(111)", "substrate": "SrHfO3(101):Sr"}, "interface": "Ir(111) on Sr-ended SrHfO₃(101) (orthorhombic perovskite structure)", "metal_structure": "fcc", "model": "A clean film on a clean face, at 0 K. It is strained to a common cell with at least six of its atoms to a layer, and never to a smaller one or a multiple of that, even where the two lattices match, so it usually meets the face at many different sites. The work of adhesion is the work to part them, or twice the metal's surface energy if that is less. The contact angle follows from it by the Young–Dupré equation.", "method": "r²SCAN+rVV10 with PAW at 450 eV, in the DFT code. The learned potential PET-MAD searched for the face's reconstruction and the film's placing, and DFT relaxed the lowest that it found, with the ceramic's lower half held and the film's outer layers rigid. There is no dipole correction. Each material's crystal and surface energy, and an insulator's band edges, were calculated once beforehand, and aren't among this design's timed runs.", "check_against_measurements": {"summary": "The work of adhesion was compared with published wetting, mostly read at second hand (Harding 1970, Ogino 1973, Li 1992, Gladkikh 2015, and others). Nearly all is of liquid drops, whose works were divided by 0.78, the median ratio of the liquids' measured tensions to the calculated surface energies. On 46 pairs, changes were 0.73 J/m² off, against 0.84 for predicting none, but changes of substrate alone were no better than predicting none, and Fe, Co and Ni on silica came out about 1 J/m² too low. So the least change is supported only for a change of metal. A single contact angle, fitted to all pairs, does better, at 0.60. Pairs that reacted in the laboratory were left out, though some are allowed here, such as Ti on MgO. The angle was not scored, and the height and the barrier are unchecked. Three pairs that were found later, on Y₂O₃ and BaTiO₃, were missed by 0.4 to 0.6 J/m², and leave those figures nearly as they are. Only 16 of the listed crystals were compared, so the rest are unchecked, as are films of Sb, Bi and compounds.", "properties": {"work of adhesion": {"bar": "missed, with an error in a change of 0.73 J/m² where at most 0.45 was allowed, and 73% of signs right where 80% were needed", "least_change_taken_as_resolved": "0.8 J/m²"}}, "failed": {"a work of adhesion's change between two substrates": "an error in a change of 0.68 J/m², against a bar of 0.45 and 0.60 for predicting no change"}}, "warnings": ["This face's ending names its highest atoms, or an ionic crystal's highest cation, which needn't make up its whole outer plane."], "work_of_adhesion_J_per_m2": 1.02, "work_to_part_J_per_m2": 1.02, "work_to_part_before_sides_relax_J_per_m2": 1.68, "work_to_part_by_PET_MAD_J_per_m2": 0.83, "given_back_as_sides_relax_J_per_m2": {"film": 0.46, "ceramic": 0.21}, "contact_angle_degrees": 130, "metal_surface_energy_J_per_m2": 2.91, "ceramic_surface_energy_mean_of_both_faces_J_per_m2": 1.5, "first_layer_above_highest_ceramic_atom_angstrom": 2.52, "first_layer_to_nearest_ceramic_atom": {"Ir–O": {"least_angstrom": 1.99, "mean_angstrom": 3.2, "film_atoms": 21, "film_atoms_near_the_least": 3, "near_means_within_angstrom": 0.35}, "Ir–Hf": {"least_angstrom": 4.19, "mean_angstrom": 5.04, "film_atoms": 21, "film_atoms_near_the_least": 3, "near_means_within_angstrom": 0.35}, "Ir–Sr": {"least_angstrom": 3.04, "mean_angstrom": 3.35, "film_atoms": 21, "film_atoms_near_the_least": 11, "near_means_within_angstrom": 0.35}}, "in_the_top_angstrom_of_a_cell_of_the_bare_face": "4 O and 4 Sr", "area_angstrom2": 132.8, "film_principal_strains": [0.0389, -0.044], "angle_as_laid_between_film_shortest_in_plane_bond_and_face_shortest_repeat_degrees": 0.0, "k_mesh": [3, 2, 1], "electron_barrier_with_HSE06_edges_eV": 3.34, "ceramic_HSE06_gap_on_its_mesh_eV": 5.88, "barrier_range_over_the_middle_atoms_eV": 0.64, "barrier_definition": "The bulk's HSE06 conduction edge, lined up on the electrostatic potential at the slab's middle atoms, less the slab's r²SCAN+rVV10 Fermi level. The range is the span of those atoms' line-ups. That span is between single sites of a thin, relaxed slab, and isn't the mean's error. In 173 test designs the innermost atoms alone moved the mean by at most about 0.25 eV.", "bulk_HSE06_and_r2SCAN_edges_seconds_on_16_CPUs": 79, "crystals": ["SrHfO₃ is indexed in Pnma, with a = 5.781 Å, b = 8.139 Å, c = 5.754 Å, as DFT relaxed it. It started from the Materials Project's entry mp-3378, which PET-MAD relaxed first."], "structure_relaxed_by_PET_MAD": {"cell_angstrom": [[0.0, 8.139, 0.0], [-16.313, 0.0, 0.0], [0.0, 0.0, 31.05]], "elements": ["O", "O", "O", "O", "O", "O", "O", "O", "Hf", "Hf", "Hf", "Hf", "Hf", "Hf", "Hf", "Hf", "O", "O", "O", "O", "O", "O", "O", "O", "Sr", "Sr", "Sr", "Sr", "O", "O", "O", "O", "O", "O", "O", "O", "Sr", "Sr", "Sr", "Sr", "O", "O", "O", "O", "O", "O", "O", "O", "Hf", "Hf", "Hf", "Hf", "Hf", "Hf", "Hf", "Hf", "O", "O", "O", "O", "O", "O", "O", "O", "Sr", "Sr", "Sr", "Sr", "O", "O", "O", "O", "O", "O", "O", "O", "Sr", "Sr", "Sr", "Sr", "O", "O", "O", "O", "O", "O", "O", "O", "Hf", "Hf", "Hf", "Hf", "Hf", "Hf", "Hf", "Hf", "O", "O", "O", "O", "O", "O", "O", "O", "Sr", "Sr", "Sr", "Sr", "O", "O", "O", "O", "O", "O", "O", "O", "Sr", "Sr", "Sr", "Sr", "Ir", "Ir", "Ir", "Ir", "Ir", "Ir", "Ir", "Ir", "Ir", "Ir", "Ir", "Ir", "Ir", "Ir", "Ir", "Ir", "Ir", "Ir", "Ir", "Ir", "Ir", "Ir", "Ir", "Ir", "Ir", "Ir", "Ir", "Ir", "Ir", "Ir", "Ir", "Ir", "Ir", "Ir", "Ir", "Ir", "Ir", "Ir", "Ir", "Ir", "Ir", "Ir", "Ir", "Ir", "Ir", "Ir", "Ir", "Ir", "Ir", "Ir", "Ir", "Ir", "Ir", "Ir", "Ir", "Ir", "Ir", "Ir", "Ir", "Ir", "Ir", "Ir", "Ir", "Ir", "Ir", "Ir", "Ir", "Ir", "Ir", "Ir", "Ir", "Ir", "Ir", "Ir", "Ir", "Ir", "Ir", "Ir", "Ir", "Ir", "Ir", "Ir", "Ir", "Ir"], "positions_angstrom": [[-6.122, 2.038, 5.5], [-14.279, 2.038, 5.5], [-4.033, 4.129, 5.71], [-12.189, 4.129, 5.71], [-4.033, 8.087, 5.711], [-12.189, 8.087, 5.711], [-1.865, 6.107, 5.634], [-10.022, 6.107, 5.634], [-6.05, 0.064, 5.914], [-14.206, 0.064, 5.914], [-2.015, 8.111, 5.94], [-10.172, 8.111, 5.94], [-2.015, 4.103, 5.939], [-10.172, 4.103, 5.939], [-6.05, 4.012, 5.914], [-14.206, 4.012, 5.914], [-2.011, 2.037, 6.118], [-10.167, 2.037, 6.118], [-8.111, 0.047, 6.132], [-16.268, 0.047, 6.132], [-8.111, 4.029, 6.132], [-16.268, 4.029, 6.132], [-6.13, 6.108, 6.062], [-14.287, 6.108, 6.062], [-4.105, 6.106, 7.646], [-12.262, 6.106, 7.646], [-16.299, 6.106, 7.68], [-8.143, 6.106, 7.68], [-5.843, 3.756, 7.849], [-13.999, 3.756, 7.849], [-5.844, 0.319, 7.849], [-14.0, 0.319, 7.849], [-2.254, 7.852, 7.866], [-10.41, 7.852, 7.866], [-2.255, 4.36, 7.866], [-10.411, 4.36, 7.866], [-8.049, 2.038, 7.774], [-16.205, 2.038, 7.774], [-3.907, 2.037, 7.86], [-12.064, 2.037, 7.86], [-1.764, 2.035, 9.518], [-9.921, 2.035, 9.518], [-8.105, 4.385, 9.659], [-16.262, 4.385, 9.659], [-8.106, 7.824, 9.66], [-16.262, 7.824, 9.66], [-5.722, 6.105, 9.631], [-13.878, 6.105, 9.631], [-1.977, 0.008, 9.923], [-10.134, 0.008, 9.923], [-6.075, 0.005, 9.916], [-14.231, 0.005, 9.916], [-6.074, 4.066, 9.916], [-14.231, 4.066, 9.916], [-1.978, 4.063, 9.923], [-10.134, 4.063, 9.923], [-6.416, 2.035, 10.115], [-14.573, 2.035, 10.115], [-4.029, 0.302, 10.154], [-12.185, 0.302, 10.154], [-4.029, 3.768, 10.154], [-12.185, 3.768, 10.154], [-2.215, 6.104, 10.237], [-10.372, 6.104, 10.237], [-0.006, 6.105, 11.832], [-8.178, 6.081, 11.821], [-4.118, 6.133, 11.87], [-12.329, 6.105, 11.829], [-1.716, 3.759, 11.917], [-9.861, 3.75, 11.924], [-1.812, 0.271, 11.981], [-9.855, 0.287, 11.98], [-6.25, 7.846, 12.004], [-14.432, 7.799, 11.906], [-6.316, 4.359, 11.921], [-14.48, 4.395, 11.905], [-3.901, 2.056, 12.016], [-12.048, 2.043, 12.002], [-8.011, 2.049, 12.097], [-16.166, 2.028, 12.062], [-5.811, 1.998, 13.723], [-13.965, 2.032, 13.564], [-4.015, 4.378, 13.66], [-12.164, 4.361, 13.659], [-3.992, 7.782, 14.006], [-12.138, 7.809, 13.733], [-1.594, 6.128, 13.823], [-9.737, 6.112, 13.77], [-6.047, 8.105, 14.084], [-14.186, 8.123, 14.007], [-6.045, 4.076, 14.004], [-14.204, 4.056, 13.979], [-1.927, 0.018, 14.058], [-10.139, -0.02, 14.026], [-1.976, 4.061, 14.008], [-10.162, 4.069, 14.027], [-2.365, 2.028, 14.157], [-10.452, 2.01, 14.227], [-8.09, 0.287, 14.346], [-16.224, 0.372, 14.087], [-8.089, 3.759, 14.195], [-16.25, 3.744, 14.207], [-6.317, 6.096, 14.359], [-14.472, 6.098, 14.308], [-4.113, 5.924, 15.951], [-12.34, 5.993, 15.942], [-0.076, 5.939, 15.944], [-8.312, 5.999, 15.933], [-5.77, 3.794, 15.961], [-13.943, 3.779, 15.939], [-5.875, 0.235, 16.207], [-13.978, 0.363, 15.943], [-1.748, 8.07, 16.198], [-10.433, 7.767, 16.16], [-2.236, 4.334, 15.958], [-10.355, 4.397, 15.98], [-7.883, 2.137, 16.039], [-15.964, 1.986, 16.012], [-3.972, 2.155, 16.046], [-12.207, 2.067, 16.03], [-3.869, 14.961, 18.976], [-3.673, 9.539, 19.009], [-5.934, 8.209, 18.208], [-3.756, 12.256, 19.014], [-6.033, 10.756, 18.968], [-8.294, 9.137, 18.967], [-10.479, 7.878, 18.15], [-6.127, 13.496, 18.941], [-8.406, 11.89, 19.001], [-10.654, 10.354, 18.948], [-12.941, 8.668, 18.942], [-15.501, 7.272, 18.952], [-8.53, 14.564, 18.997], [-10.77, 13.086, 18.904], [-13.07, 11.473, 18.99], [-15.304, 9.937, 19.024], [-1.631, 8.151, 18.201], [-13.218, 14.129, 19.007], [-15.417, 12.633, 18.976], [-1.408, 11.036, 18.962], [-1.485, 13.764, 18.952], [-2.171, 15.206, 21.1], [-2.18, 9.721, 21.169], [-4.544, 8.16, 21.174], [-2.202, 12.437, 21.179], [-4.53, 10.88, 21.185], [-6.838, 9.327, 21.146], [-9.198, 7.78, 21.166], [-4.534, 13.602, 21.17], [-6.867, 12.055, 21.168], [-9.182, 10.484, 21.179], [-11.512, 8.91, 21.13], [-13.839, 7.4, 21.166], [-6.846, 14.786, 21.136], [-9.203, 13.208, 21.179], [-11.524, 11.65, 21.144], [-13.824, 10.097, 21.178], [-16.193, 8.548, 21.167], [-11.516, 14.366, 21.118], [-13.862, 12.804, 21.202], [-16.192, 11.246, 21.164], [-16.187, 13.991, 21.142], [-0.642, 7.171, 23.337], [-0.642, 9.884, 23.337], [-2.973, 8.334, 23.337], [-0.642, 12.597, 23.337], [-2.973, 11.047, 23.337], [-5.303, 9.496, 23.337], [-7.634, 7.946, 23.337], [-2.973, 13.76, 23.337], [-5.303, 12.209, 23.337], [-7.634, 10.659, 23.337], [-9.964, 9.109, 23.337], [-12.294, 7.558, 23.337], [-5.303, 14.922, 23.337], [-7.634, 13.372, 23.337], [-9.964, 11.822, 23.337], [-12.294, 10.272, 23.337], [-14.625, 8.721, 23.337], [-9.964, 14.535, 23.337], [-12.294, 12.985, 23.337], [-14.625, 11.434, 23.337], [-14.625, 14.147, 23.337], [-3.75, 15.052, 25.55], [-3.75, 9.626, 25.55], [-6.08, 8.075, 25.55], [-3.75, 12.339, 25.55], [-6.08, 10.788, 25.55], [-8.41, 9.238, 25.55], [-10.741, 7.688, 25.55], [-6.08, 13.501, 25.55], [-8.41, 11.951, 25.55], [-10.741, 10.401, 25.55], [-13.071, 8.85, 25.55], [-15.402, 7.3, 25.55], [-8.41, 14.664, 25.55], [-10.741, 13.114, 25.55], [-13.071, 11.563, 25.55], [-15.402, 10.013, 25.55], [-1.419, 8.463, 25.55], [-13.071, 14.276, 25.55], [-15.402, 12.726, 25.55], [-1.419, 11.176, 25.55], [-1.419, 13.889, 25.55]]}, "structure_relaxed_by_DFT": {"cell_angstrom": [[0.0, 8.139, 0.0], [-16.313, 0.0, 0.0], [0.0, 0.0, 31.05]], "elements": ["O", "O", "O", "O", "O", "O", "O", "O", "Hf", "Hf", "Hf", "Hf", "Hf", "Hf", "Hf", "Hf", "O", "O", "O", "O", "O", "O", "O", "O", "Sr", "Sr", "Sr", "Sr", "O", "O", "O", "O", "O", "O", "O", "O", "Sr", "Sr", "Sr", "Sr", "O", "O", "O", "O", "O", "O", "O", "O", "Hf", "Hf", "Hf", "Hf", "Hf", "Hf", "Hf", "Hf", "O", "O", "O", "O", "O", "O", "O", "O", "Sr", "Sr", "Sr", "Sr", "O", "O", "O", "O", "O", "O", "O", "O", "Sr", "Sr", "Sr", "Sr", "O", "O", "O", "O", "O", "O", "O", "O", "Hf", "Hf", "Hf", "Hf", "Hf", "Hf", "Hf", "Hf", "O", "O", "O", "O", "O", "O", "O", "O", "Sr", "Sr", "Sr", "Sr", "O", "O", "O", "O", "O", "O", "O", "O", "Sr", "Sr", "Sr", "Sr", "Ir", "Ir", "Ir", "Ir", "Ir", "Ir", "Ir", "Ir", "Ir", "Ir", "Ir", "Ir", "Ir", "Ir", "Ir", "Ir", "Ir", "Ir", "Ir", "Ir", "Ir", "Ir", "Ir", "Ir", "Ir", "Ir", "Ir", "Ir", "Ir", "Ir", "Ir", "Ir", "Ir", "Ir", "Ir", "Ir", "Ir", "Ir", "Ir", "Ir", "Ir", "Ir", "Ir", "Ir", "Ir", "Ir", "Ir", "Ir", "Ir", "Ir", "Ir", "Ir", "Ir", "Ir", "Ir", "Ir", "Ir", "Ir", "Ir", "Ir", "Ir", "Ir", "Ir", "Ir", "Ir", "Ir", "Ir", "Ir", "Ir", "Ir", "Ir", "Ir", "Ir", "Ir", "Ir", "Ir", "Ir", "Ir", "Ir", "Ir", "Ir", "Ir", "Ir", "Ir"], "positions_angstrom": [[-6.122, 2.038, 5.5], [-14.279, 2.038, 5.5], [-4.033, 4.129, 5.71], [-12.189, 4.129, 5.71], [-4.033, 8.087, 5.711], [-12.189, 8.087, 5.711], [-1.865, 6.107, 5.634], [-10.022, 6.107, 5.634], [-6.05, 0.064, 5.914], [-14.206, 0.064, 5.914], [-2.015, 8.111, 5.94], [-10.172, 8.111, 5.94], [-2.015, 4.103, 5.939], [-10.172, 4.103, 5.939], [-6.05, 4.012, 5.914], [-14.206, 4.012, 5.914], [-2.011, 2.037, 6.118], [-10.167, 2.037, 6.118], [-8.111, 0.047, 6.132], [-16.268, 0.047, 6.132], [-8.111, 4.029, 6.132], [-16.268, 4.029, 6.132], [-6.13, 6.108, 6.062], [-14.287, 6.108, 6.062], [-4.105, 6.106, 7.646], [-12.262, 6.106, 7.646], [-16.299, 6.106, 7.68], [-8.143, 6.106, 7.68], [-5.843, 3.756, 7.849], [-13.999, 3.756, 7.849], [-5.844, 0.319, 7.849], [-14.0, 0.319, 7.849], [-2.254, 7.852, 7.866], [-10.41, 7.852, 7.866], [-2.255, 4.36, 7.866], [-10.411, 4.36, 7.866], [-8.049, 2.038, 7.774], [-16.205, 2.038, 7.774], [-3.907, 2.037, 7.86], [-12.064, 2.037, 7.86], [-1.764, 2.035, 9.518], [-9.921, 2.035, 9.518], [-8.105, 4.385, 9.659], [-16.262, 4.385, 9.659], [-8.106, 7.824, 9.66], [-16.262, 7.824, 9.66], [-5.722, 6.105, 9.631], [-13.878, 6.105, 9.631], [-1.977, 0.008, 9.923], [-10.134, 0.008, 9.923], [-6.075, 0.005, 9.916], [-14.231, 0.005, 9.916], [-6.074, 4.066, 9.916], [-14.231, 4.066, 9.916], [-1.978, 4.063, 9.923], [-10.134, 4.063, 9.923], [-6.416, 2.035, 10.115], [-14.573, 2.035, 10.115], [-4.029, 0.302, 10.154], [-12.185, 0.302, 10.154], [-4.029, 3.768, 10.154], [-12.185, 3.768, 10.154], [-2.215, 6.104, 10.237], [-10.372, 6.104, 10.237], [-0.008, 6.094, 11.812], [-8.193, 6.074, 11.801], [-4.117, 6.116, 11.848], [-12.328, 6.1, 11.815], [-1.727, 3.767, 11.924], [-9.879, 3.763, 11.942], [-1.828, 0.27, 11.984], [-9.862, 0.299, 11.994], [-6.254, 7.842, 12.016], [-14.431, 7.801, 11.912], [-6.323, 4.346, 11.932], [-14.48, 4.38, 11.913], [-3.922, 2.06, 11.998], [-12.055, 2.05, 11.982], [-8.023, 2.069, 12.067], [-16.173, 2.037, 12.035], [-5.837, 1.989, 13.75], [-13.956, 2.025, 13.587], [-4.027, 4.364, 13.668], [-12.174, 4.36, 13.67], [-4.007, 7.814, 14.052], [-12.143, 7.814, 13.75], [-1.63, 6.126, 13.818], [-9.765, 6.121, 13.765], [-6.066, 8.09, 14.057], [-14.196, 8.117, 13.988], [-6.06, 4.074, 14.003], [-14.209, 4.051, 13.972], [-1.932, 0.017, 14.018], [-10.146, -0.01, 14.011], [-1.984, 4.054, 13.997], [-10.17, 4.083, 14.033], [-2.358, 2.024, 14.137], [-10.426, 2.019, 14.246], [-8.098, 0.242, 14.378], [-16.233, 0.354, 14.076], [-8.101, 3.785, 14.193], [-16.256, 3.744, 14.18], [-6.308, 6.089, 14.362], [-14.487, 6.091, 14.276], [-4.114, 5.92, 15.897], [-12.358, 6.027, 15.886], [-0.072, 5.944, 15.891], [-8.33, 6.051, 15.893], [-5.787, 3.771, 15.971], [-13.969, 3.771, 15.946], [-5.906, 0.22, 16.261], [-13.985, 0.323, 15.944], [-1.719, 8.103, 16.211], [-10.482, 7.783, 16.223], [-2.227, 4.317, 15.962], [-10.379, 4.447, 15.998], [-7.886, 2.126, 15.995], [-15.985, 1.975, 15.956], [-4.001, 2.108, 15.955], [-12.222, 2.038, 15.967], [-3.828, 14.943, 18.89], [-3.688, 9.538, 18.91], [-5.946, 8.197, 18.259], [-3.75, 12.251, 18.9], [-6.022, 10.785, 18.866], [-8.359, 9.12, 18.886], [-10.577, 7.833, 18.247], [-6.105, 13.477, 18.852], [-8.407, 11.896, 18.887], [-10.646, 10.396, 18.852], [-13.075, 8.657, 18.846], [-15.47, 7.326, 18.858], [-8.497, 14.562, 18.913], [-10.75, 13.069, 18.785], [-13.09, 11.49, 18.87], [-15.313, 9.985, 18.918], [-1.604, 8.138, 18.194], [-13.211, 14.142, 18.908], [-15.406, 12.638, 18.858], [-1.412, 11.041, 18.869], [-1.48, 13.735, 18.872], [-2.165, 15.226, 20.965], [-2.174, 9.744, 21.064], [-4.556, 8.149, 21.049], [-2.202, 12.446, 21.079], [-4.529, 10.873, 21.068], [-6.833, 9.349, 21.029], [-9.207, 7.772, 21.052], [-4.541, 13.593, 21.05], [-6.866, 12.063, 21.055], [-9.172, 10.483, 21.057], [-11.513, 8.918, 20.997], [-13.844, 7.397, 21.068], [-6.852, 14.8, 21.015], [-9.211, 13.204, 21.06], [-11.516, 11.664, 21.014], [-13.817, 10.112, 21.062], [-16.194, 8.552, 21.066], [-11.514, 14.379, 20.995], [-13.861, 12.809, 21.089], [-16.188, 11.264, 21.049], [-16.188, 13.989, 21.029], [-0.642, 7.177, 23.223], [-0.642, 9.89, 23.223], [-2.973, 8.34, 23.223], [-0.642, 12.603, 23.223], [-2.973, 11.053, 23.223], [-5.303, 9.502, 23.223], [-7.633, 7.952, 23.223], [-2.973, 13.766, 23.223], [-5.303, 12.215, 23.223], [-7.633, 10.665, 23.223], [-9.964, 9.115, 23.223], [-12.294, 7.564, 23.223], [-5.303, 14.928, 23.223], [-7.633, 13.378, 23.223], [-9.964, 11.828, 23.223], [-12.294, 10.278, 23.223], [-14.625, 8.727, 23.223], [-9.964, 14.541, 23.223], [-12.294, 12.991, 23.223], [-14.625, 11.44, 23.223], [-14.625, 14.153, 23.223], [-3.75, 15.058, 25.437], [-3.75, 9.632, 25.437], [-6.08, 8.081, 25.437], [-3.75, 12.345, 25.437], [-6.08, 10.794, 25.437], [-8.41, 9.244, 25.437], [-10.741, 7.694, 25.437], [-6.08, 13.507, 25.437], [-8.41, 11.957, 25.437], [-10.741, 10.407, 25.437], [-13.071, 8.856, 25.437], [-15.401, 7.306, 25.437], [-8.41, 14.67, 25.437], [-10.741, 13.12, 25.437], [-13.071, 11.569, 25.437], [-15.401, 10.019, 25.437], [-1.419, 8.469, 25.437], [-13.071, 14.282, 25.437], [-15.401, 12.732, 25.437], [-1.419, 11.182, 25.437], [-1.419, 13.895, 25.437]]}, "notes_on_the_results": {"warnings": ["The ceramic's top, from which the height is taken, is at its highest O, and 0.23 Å above the bare face's. Of the atoms in its outer 1 Å, 3 of 8 O have risen by 0.20 to 0.23 Å. The rest have kept their heights within 0.1 Å."]}, "run_times": ["search of a film's placings with PET-MAD (204 atoms): 195 s on 16 vCPUs (AMD EPYC).", "r²SCAN+rVV10 relaxation of a slab, 5 runs (84 to 204 atoms): 38 to 1,514 s each on 16 vCPUs (AMD EPYC, Intel Xeon).", "r²SCAN+rVV10 levels of a slab (204 atoms): 347 s on 16 vCPUs (Intel Xeon)."]}